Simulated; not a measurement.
{"material": "amorphous SiO₂/largely crystalline HfO₂ with an oxide layer of 75% Te and 25% Ga", "family": "dipole layers between amorphous silica and largely crystalline hafnia", "design": {"dopant": "Ga", "codopant": "Te", "share": 75}, "added_cations_1e14_per_cm2": {"Ga": 1.81, "Te": 5.44}, "method": "Learned potentials made this structure. NEP89 quenched the two films, and PET-MAD relaxed them, and then, with every mass set to 25 u, melted the middle of the stack at 5000 K, held it at 3200 K for 4.5 ps, cooled it to 1400 K in 9 ps and then to 100 K, and relaxed it. r²SCAN at 500 eV (PAW, Γ point, dipole correction) then relaxed it for up to 12 steps, towards 0.12 eV/Å. Atoms tagged 0 stayed where the potentials put them, and those tagged 2 moved as one body. The undoped stacks' and crystalline oxides' values were calculated beforehand in the DFT code, with the same PAW files. A threshold shift is the vacuum step of a blank, which is the same stack with a layer of HfO₂, less this stack's.", "check_against_measurements": "This method missed its check: for six elements, differences between mean shifts were 0.32 V off, where 0.25 was allowed and predicting no change gives 0.44. That supports a large change's direction, and not its size. The other quantities are unchecked. No measured shift was compared for Ga. No measured shift was compared for Te.", "limits": "There is no silicon channel, gate metal or fixed charge, and the layer was put at the interface by hand. The potentials have no explicit long-range electrostatics. PET-MAD's energies favour large dipoles more than r²SCAN's do, so it probably exaggerates differences between layers. The slab's free faces can set its gap. The melt's height is fixed by an assumed volume for each oxide, which the added thickness mostly repeats.", "note": "This is one small glass. Its step scatters from glass to glass by 0.6 to 1.2 V, depending on the layer, so only the mean of many is a prediction. A state's shares are as the DFT code divides it among the atoms, and another division would give other shares.", "zero_of_the_shifts": "The blank only adds HfO₂ to HfO₂, which should shift nothing, yet its vacuum step lies 0.26 ± 0.05 V from that of the stack with no layer, for an unknown cause. So the zero of these shifts is unsure by about that much, and those from the blank were mostly more negative than the measured ones.", "threshold_shift_of_all_cells_V": {"mean": -0.64, "standard_error": 0.068, "cells": 127, "mean_from_the_stack_with_no_layer": -0.374}, "r2SCAN": {"vacuum_step_hafnia_less_silica_eV": -0.741, "slab_gap_eV": 3.296, "highest_filled_state_shares": {"Si": 0.01, "O": 0.93, "Hf": 0.03, "Te": 0.02, "Ga": 0.0}, "lowest_empty_state_shares": {"Si": 0.0, "O": 0.4, "Hf": 0.07, "Te": 0.52, "Ga": 0.0}, "threshold_shift_V": -1.401, "largest_force_left_eV_per_angstrom": 0.117, "dopants": {"Ga": {"effective_coordination_number": 4.36, "oxygen_bond_angstrom": 1.883, "share_of_its_oxygens_on_Si": 0.22, "share_of_its_oxygens_on_Hf": 0.67}, "Te": {"effective_coordination_number": 3.05, "oxygen_bond_angstrom": 1.9, "share_of_its_oxygens_on_Si": 0.17, "share_of_its_oxygens_on_Hf": 0.67}}, "Si_O_Si_bridges": 44, "oxygens_on_one_Si": 8, "O_O_bonds": 0}, "structure_from_the_learned_potentials": {"cell_angstrom": [10.5, 10.5, 30.0], "elements": "Si Si O O O Si O Si Si O O Si O O Si O O O O O O Si O O Si Si Si Si O O O Si O O O O Si O Si O O O O O Si O O O Si O O Si O Si O O Si O O O Si O Si O O O O O Si O Si O Hf O Hf O O O O O O O O O Hf Hf Hf Hf O O O O O O O Hf Hf Hf O O O O O Hf Hf O O O O Hf O Hf O O O Hf O Hf Hf O Hf O O Hf O O O O Hf Hf Hf O Hf O O O O O Hf O Hf O O O O O O O Te Te O O Te O Te Te O O Ga Te O Ga O O O O O", "tags": "11010011101110000100101101000010011000100000001101111100010111110011101111111111112121212122211211222122222122221212212212121221212111212111122211111111111111111111111", "positions_angstrom": [[8.938, 6.179, 12.31], [5.655, 7.484, 9.727], [6.332, 1.3, 5.434], [4.195, 3.963, 10.989], [5.314, 8.679, 8.642], [4.929, 1.329, 6.288], [4.31, 1.6, 12.15], [7.828, 3.735, 10.794], [2.378, 4.793, 15.059], [9.841, 3.925, 7.161], [6.468, 2.948, 11.141], [9.824, 0.005, 11.894], [0.911, 2.76, 11.929], [1.359, 10.039, 5.681], [8.41, 9.022, 7.628], [3.289, 8.158, 5.861], [5.456, 6.79, 6.657], [7.898, 5.126, 11.617], [3.045, 9.826, 7.874], [9.927, 9.384, 7.199], [4.502, 6.514, 10.279], [8.284, 3.799, 7.623], [2.446, 1.485, 10.26], [0.261, 9.246, 12.282], [10.483, 0.13, 6.326], [1.669, 8.755, 11.654], [7.74, 1.018, 6.208], [6.879, 6.454, 7.352], [4.402, 2.863, 6.368], [0.426, 1.409, 7.196], [10.484, 0.698, 10.577], [3.821, 6.833, 6.64], [3.861, 0.31, 5.598], [3.145, 3.348, 15.378], [0.965, 1.875, 19.355], [8.003, 7.577, 7.023], [0.567, 2.962, 7.587], [3.082, 6.84, 8.118], [0.939, 2.026, 10.462], [7.867, 2.301, 7.195], [8.279, 9.181, 9.22], [9.19, 0.723, 5.455], [6.716, 6.516, 8.971], [3.444, 5.372, 6.014], [4.472, 10.071, 8.647], [1.948, 3.514, 7.013], [9.78, 1.066, 13.129], [4.454, 10.428, 10.186], [2.856, 9.693, 6.244], [1.681, 8.548, 10.048], [8.987, 2.803, 11.387], [3.688, 5.113, 10.004], [6.412, 8.255, 10.93], [9.947, 2.652, 12.674], [8.104, 3.951, 9.215], [0.556, 2.949, 9.206], [3.469, 4.04, 6.963], [6.549, 1.416, 13.862], [7.447, 10.14, 6.99], [2.055, 7.384, 12.392], [5.074, 3.053, 11.963], [2.722, 9.95, 12.032], [1.614, 5.816, 12.156], [2.242, 5.073, 13.457], [3.98, 4.497, 8.468], [5.157, 0.792, 7.822], [2.211, 5.39, 10.685], [8.314, 9.998, 11.651], [3.451, 0.644, 11.202], [7.414, 4.981, 6.927], [7.964, 8.692, 10.763], [8.86, 7.491, 11.343], [7.83, 5.609, 20.627], [6.006, 8.416, 20.917], [7.685, 1.975, 20.145], [2.851, 3.083, 20.844], [9.159, 0.33, 20.088], [0.516, 1.971, 16.391], [2.685, 8.592, 16.607], [4.004, 0.232, 19.792], [7.615, 7.004, 19.36], [9.478, 2.863, 20.94], [2.484, 9.664, 24.557], [5.888, 5.346, 20.966], [2.482, 2.979, 23.032], [5.326, 0.517, 18.04], [5.982, 8.228, 23.037], [7.903, 8.921, 19.868], [4.232, 6.825, 22.551], [6.777, 0.103, 19.609], [9.484, 9.66, 24.562], [7.732, 9.347, 22.745], [2.482, 1.603, 24.504], [9.96, 5.429, 20.476], [4.998, 8.957, 18.096], [4.234, 0.314, 24.129], [4.373, 7.183, 16.926], [2.062, 2.782, 17.135], [2.483, 6.854, 24.507], [0.733, 9.347, 22.741], [0.735, 6.826, 22.55], [9.596, 8.244, 20.895], [0.732, 4.097, 22.739], [5.982, 2.98, 23.032], [7.734, 0.313, 24.13], [2.48, 4.412, 24.558], [7.731, 6.827, 22.551], [1.44, 4.113, 18.45], [4.231, 1.576, 22.548], [7.733, 5.563, 24.13], [0.735, 1.575, 22.546], [9.483, 2.979, 23.031], [0.526, 7.254, 18.418], [5.984, 4.408, 24.561], [9.61, 3.582, 13.895], [4.232, 5.563, 24.132], [7.734, 1.575, 22.547], [6.447, 4.049, 17.821], [0.733, 5.563, 24.129], [9.483, 6.85, 24.504], [0.771, 6.996, 20.409], [4.233, 4.098, 22.744], [4.675, 4.232, 18.616], [9.483, 8.229, 23.036], [2.422, 8.274, 20.86], [4.236, 9.35, 22.74], [9.483, 1.599, 24.5], [3.235, 5.935, 15.853], [2.484, 8.23, 23.034], [4.089, 5.112, 20.269], [0.734, 0.314, 24.128], [5.869, 2.542, 20.919], [4.282, 8.649, 20.005], [6.616, 2.118, 18.317], [5.982, 9.657, 24.566], [7.773, 4.011, 19.376], [9.483, 4.41, 24.559], [3.832, 1.674, 17.361], [4.855, 2.144, 14.972], [6.064, 0.508, 16.161], [0.796, 3.81, 20.243], [5.984, 1.598, 24.499], [7.733, 4.098, 22.742], [5.98, 6.849, 24.507], [0.986, 4.463, 15.824], [4.872, 8.296, 15.241], [6.019, 3.448, 15.959], [8.778, 9.024, 17.988], [7.669, 0.538, 15.067], [7.129, 5.162, 14.98], [10.496, 5.705, 12.18], [8.443, 1.957, 15.949], [0.559, 0.272, 20.199], [8.445, 6.383, 13.861], [1.252, 7.621, 8.387], [3.209, 9.124, 14.84], [2.079, 5.479, 20.657], [8.434, 4.63, 16.251], [4.178, 1.776, 20.698], [0.013, 8.678, 17.339], [6.172, 6.035, 16.542], [9.878, 3.286, 15.697], [5.11, 3.55, 13.479], [4.037, 6.81, 19.047], [0.909, 9.945, 18.449], [3.628, 0.44, 14.861], [0.229, 6.248, 8.892]]}, "structure_after_r2SCAN": {"cell_angstrom": [10.5, 10.5, 30.0], "elements": "Si Si O O O Si O Si Si O O Si O O Si O O O O O O Si O O Si Si Si Si O O O Si O O O O Si O Si O O O O O Si O O O Si O O Si O Si O O Si O O O Si O Si O O O O O Si O Si O Hf O Hf O O O O O O O O O Hf Hf Hf Hf O O O O O O O Hf Hf Hf O O O O O Hf Hf O O O O Hf O Hf O O O Hf O Hf Hf O Hf O O Hf O O O O Hf Hf Hf O Hf O O O O O Hf O Hf O O O O O O O Te Te O O Te O Te Te O O Ga Te O Ga O O O O O", "tags": "11010011101110000100101101000010011000100000001101111100010111110011101111111111112121212122211211222122222122221212212212121221212111212111122211111111111111111111111", "positions_angstrom": [[9.146, 6.262, 12.263], [5.7, 7.518, 9.738], [6.332, 1.3, 5.434], [4.352, 4.025, 10.966], [5.314, 8.679, 8.642], [4.929, 1.329, 6.288], [4.443, 1.662, 12.065], [7.966, 3.775, 10.81], [2.727, 4.96, 15.051], [9.841, 3.925, 7.161], [6.614, 3.001, 11.168], [9.936, 0.021, 11.867], [1.091, 2.758, 11.871], [1.359, 10.039, 5.681], [8.41, 9.022, 7.628], [3.289, 8.158, 5.861], [5.456, 6.79, 6.657], [8.113, 5.164, 11.632], [3.045, 9.826, 7.874], [9.927, 9.384, 7.199], [4.536, 6.565, 10.277], [8.284, 3.799, 7.623], [2.569, 1.543, 10.146], [0.339, 9.251, 12.291], [10.483, 0.13, 6.326], [1.768, 8.825, 11.655], [7.74, 1.018, 6.208], [6.879, 6.454, 7.352], [4.402, 2.863, 6.368], [0.426, 1.409, 7.196], [10.62, 0.683, 10.55], [3.821, 6.833, 6.64], [3.861, 0.31, 5.598], [3.483, 3.51, 15.408], [1.818, 2.091, 19.196], [8.003, 7.577, 7.023], [0.567, 2.962, 7.587], [3.082, 6.84, 8.118], [1.053, 2.027, 10.411], [7.867, 2.301, 7.195], [8.279, 9.181, 9.22], [9.19, 0.723, 5.455], [6.716, 6.516, 8.971], [3.444, 5.372, 6.014], [4.472, 10.071, 8.647], [1.948, 3.514, 7.013], [9.94, 1.121, 13.076], [4.497, 10.396, 10.191], [2.856, 9.693, 6.244], [1.75, 8.58, 10.054], [9.151, 2.845, 11.359], [3.768, 5.141, 10.0], [6.481, 8.268, 10.947], [10.14, 2.713, 12.624], [8.104, 3.951, 9.215], [0.556, 2.949, 9.206], [3.469, 4.04, 6.963], [6.931, 1.665, 13.794], [7.447, 10.14, 6.99], [2.254, 7.483, 12.383], [5.208, 3.11, 11.955], [2.733, 10.099, 12.008], [1.825, 5.905, 12.178], [2.55, 5.174, 13.426], [3.98, 4.497, 8.468], [5.157, 0.792, 7.822], [2.31, 5.421, 10.69], [8.413, 10.035, 11.64], [3.537, 0.728, 11.157], [7.414, 4.981, 6.927], [8.027, 8.722, 10.767], [8.981, 7.537, 11.267], [8.634, 5.775, 20.466], [6.818, 8.627, 20.749], [8.479, 2.157, 19.956], [3.658, 3.306, 20.692], [9.979, 0.565, 19.876], [0.973, 2.196, 16.363], [3.265, 8.752, 16.449], [4.768, 0.447, 19.686], [8.429, 7.189, 19.216], [10.289, 3.081, 20.764], [3.307, 9.892, 24.386], [6.708, 5.552, 20.852], [3.305, 3.208, 22.86], [6.004, 0.695, 17.923], [6.804, 8.457, 22.866], [8.715, 9.106, 19.696], [5.055, 7.053, 22.38], [7.573, 0.275, 19.42], [10.306, 9.888, 24.391], [8.554, 9.575, 22.573], [3.304, 1.832, 24.333], [10.764, 5.664, 20.323], [5.629, 9.148, 17.947], [5.057, 0.542, 23.958], [4.916, 7.304, 16.812], [2.581, 2.824, 17.172], [3.305, 7.082, 24.336], [1.555, 9.575, 22.57], [1.558, 7.054, 22.379], [10.44, 8.506, 20.714], [1.555, 4.325, 22.568], [6.805, 3.209, 22.86], [8.556, 0.541, 23.959], [3.303, 4.64, 24.387], [8.553, 7.055, 22.38], [2.164, 4.371, 18.297], [5.054, 1.804, 22.376], [8.556, 5.792, 23.959], [1.558, 1.803, 22.375], [10.305, 3.208, 22.86], [1.376, 7.535, 18.262], [6.806, 4.636, 24.39], [9.904, 3.689, 13.825], [5.055, 5.792, 23.961], [8.556, 1.804, 22.376], [7.164, 4.193, 17.684], [1.556, 5.791, 23.958], [10.306, 7.079, 24.333], [1.582, 7.216, 20.241], [5.056, 4.326, 22.572], [5.426, 4.403, 18.563], [10.305, 8.458, 22.864], [3.208, 8.511, 20.698], [5.058, 9.578, 22.569], [10.305, 1.828, 24.329], [3.684, 6.093, 15.767], [3.306, 8.458, 22.863], [4.889, 5.317, 20.186], [1.556, 0.542, 23.956], [6.686, 2.743, 20.758], [5.074, 8.839, 19.873], [7.316, 2.287, 18.17], [6.805, 9.886, 24.394], [8.549, 4.181, 19.2], [10.306, 4.638, 24.388], [4.466, 1.83, 17.203], [5.228, 2.285, 15.009], [6.563, 0.615, 16.029], [1.586, 4.051, 20.107], [6.806, 1.826, 24.328], [8.556, 4.326, 22.57], [6.802, 7.077, 24.335], [1.279, 4.76, 15.725], [5.458, 8.41, 15.123], [6.449, 3.601, 15.893], [9.602, 9.196, 17.838], [8.103, 0.707, 14.876], [7.495, 5.228, 14.844], [10.706, 5.827, 12.187], [8.936, 2.052, 15.794], [1.362, 0.468, 19.989], [8.685, 6.546, 13.811], [1.272, 7.626, 8.434], [3.812, 9.204, 14.673], [2.873, 5.698, 20.53], [8.817, 4.747, 16.15], [4.99, 2.015, 20.536], [0.818, 8.902, 17.144], [6.67, 6.2, 16.353], [10.341, 3.478, 15.622], [5.261, 3.614, 13.461], [4.795, 6.993, 18.935], [1.681, 10.238, 18.209], [4.098, 0.528, 14.753], [0.279, 6.257, 8.969]]}, "run_times": ["melt and quench of 2 cells with the learned potential PET-MAD, 64 runs (167 atoms): 2,304 to 5,700 s each on 4 vCPUs (AMD EPYC, Intel Xeon).", "r²SCAN relaxation, 128 runs (167 atoms): 124 to 1,288 s each on 16 vCPUs (AMD EPYC, Intel Xeon).", "HSE06 single point, 3 runs (167 atoms): 437 to 602 s each on 16 vCPUs (AMD EPYC)."]}